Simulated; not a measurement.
{"formula": "EuTiV2O8", "space_group": "C2", "property": "band gap", "method": {"name": "HSE06, without phonons or spin–orbit coupling", "program": "our DFT code", "known_error": "In our tests on three rock-salt chalcogenides of divalent europium, HSE06's gap was 1 to 1.5 eV narrower than the measured one, and we have no test on its other compounds."}, "notes": ["With divalent europium this gap depends on the code: VASP's is usually about 0.3 eV narrower than our DFT code's.", "HSE06 with spin–orbit coupling isn't set up here for magnets.", "Coordinates of k are in the reciprocal axes of the conventional cell.", "The remaining notes are on the crystal's structure and ground state.", "r²SCAN puts Eu's filled 4f levels too high, which narrows the gap of a compound of divalent Eu or closes it, and its volume can be 5% too small.", "Without a U, r²SCAN can turn an insulating oxide or halide with moments into a metal.", "r²SCAN can choose the wrong magnetic order in a metal."], "caution": "The crystal's structure or ground state is in some doubt; see the notes after the results.", "structure": {"cell": {"a": 8.488, "b": 5.64, "c": 7.004, "beta": 91.41}, "sites": [["Eu", "2a", 0, 0, 0], ["Ti", "2b", 0, 0.987, 0.5], ["V", "4c", 0.1337, 0.4876, 0.2774], ["O", "4c", -0.0192, 0.23, 0.7013], ["O", "4c", 0.024, 0.7515, 0.294], ["O", "4c", 0.2123, 0.4772, 0.0633], ["O", "4c", 0.2245, 0.9865, 0.5492]], "relaxed_in": "r²SCAN", "starting_structure": "a calculated one from the Open Quantum Materials Database"}, "values": {"band_gap_eV": 0.31, "gap_type": "direct", "valence_top_at": "Γ", "conduction_bottom_at": "Γ", "least_direct_gap_eV": 0.31, "band_gap_with_spin_orbit_eV": null}, "ground_state": {"method": "r²SCAN", "program": "our DFT code", "energy_above_hull_meV_per_atom": 23, "band_gap_eV": 0.0, "magnetic_order": "ferromagnetic", "kind_of_order_is_decided_in_this_method": false}, "notes_on_the_results": {"notes": ["Both edges belong to the majority spin.", "The valence bands are as high at the zone-boundary point k = (0.5, 0.5, 0), to within 0.01 eV.", "The remaining notes are on the crystal's structure and ground state.", "The crystal's relaxation moved far from the starting structure.", "The magnetic order is undecided, since the lowest states are too close to rank with confidence."]}, "run_times": {"this_property": ["Our DFT code, HSE06 single point with band energies, 3 runs (12 atoms, 108 k-points, spin-polarised): from 82 s (bands at 9 k-points) to 1.8 min (bands at 5 k-points) on 16 vCPUs (Intel Xeon), summing to 4.9 min.", "Our DFT code, PBEsol+U single point, 2 runs (12 atoms, 18 k-points, spin-polarised): 9 to 31 s each on 4 vCPUs.", "Our DFT code, PBEsol+U search for the lowest filling of the orbitals (12 atoms, 18 k-points, spin-polarised, light settings): 19 s on 4 vCPUs (Intel Xeon).", "Together these used 82 vCPU-minutes."]}}